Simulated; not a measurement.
{"formula": "FeSi2", "space_group": "Cmce", "property": "relaxed structure and ground state", "method": {"name": "r²SCAN+rVV10", "program": "dft", "in_general": "The crystal is relaxed with density functional theory in a plane-wave PAW code, using r²SCAN+rVV10, with spin. That is r²SCAN, a meta-GGA functional, with the nonlocal rVV10 term for dispersion forces. DFT starts from a learned potential's guess (PET-MAD or PET-OMat) where that lies near the starting structure, and from the starting structure too where the guess goes far. A few collinear magnetic orders are tried wherever a moment survives, and the relaxation keeps the starting symmetry unless such an order lowers it. All this is at 0 K, for perfectly ordered crystals, without zero-point energy, spin–orbit coupling or a Hubbard U.", "caveats": ["r²SCAN puts the magnetic metals Cr, Fe and Co too low in energy beside many of their compounds, so one that has been made can seem unstable, most of all where that element is among its competing phases. In our tests, the formation energies of CoSb, Co₂P, Zr₂Co, HfCo₂, FeGe, FeSi and Cr₃Si lay about 0.1 to 0.2 eV per atom above measured ones, but those of Pt's alloys with Cr or Fe (CrPt₃, FePt, FePt₃ and Fe₃Pt) lay about as far below."]}, "notes": ["r²SCAN puts the magnetic metals Cr, Fe and Co too low in energy beside many of their compounds, so one that has been made can seem unstable, most of all where that element is among its competing phases. In our tests, the formation energies of CoSb, Co₂P, Zr₂Co, HfCo₂, FeGe, FeSi and Cr₃Si lay about 0.1 to 0.2 eV per atom above measured ones, but those of Pt's alloys with Cr or Fe (CrPt₃, FePt, FePt₃ and Fe₃Pt) lay about as far below."], "values": {"volume_Å3_per_atom": 12.16, "density_g_per_cm3": 5.1, "formation_energy_eV_per_atom": -0.306, "cohesive_energy_eV_per_atom": 5.16, "band_gap_eV": 0.97, "least_direct_gap_eV": 1.04, "magnetic_order": "none"}, "structure": {"cell": {"a": 9.795, "b": 7.694, "c": 7.743}, "sites": [["Fe", "8d", 0.2166, 0, 0], ["Fe", "8f", 0, 0.1929, 0.1875], ["Si", "16g", 0.1267, 0.0446, 0.7269], ["Si", "16g", 0.1283, 0.2264, 0.4503]], "relaxed_in": "r²SCAN+rVV10", "starting_structure": "a measured one from the Crystallography Open Database", "before_relaxation": {"space_group": "Cmce", "cell": {"a": 9.863, "b": 7.791, "c": 7.833}, "sites": [["Fe", "8d", 0.2146, 0, 0], ["Fe", "8f", 0, 0.1914, 0.1851], ["Si", "16g", 0.1273, 0.045, 0.7261], ["Si", "16g", 0.1282, 0.2254, 0.4488]]}}, "measured": ["Measured at an unlisted temperature: a = 9.863 Å, b = 7.791 Å and c = 7.833 Å (Dusausoy et al., Acta Crystallographica B 27, 1209, 1971; COD 2106045). The relaxed volume is 3.0% smaller. In the measured cell, the relaxed fractional coordinates put every atom within 0.03 Å of its measured place."], "notes_on_the_results": {"notes": ["Relaxed FeSi₂: space group Cmce, 24 atoms in the primitive cell, 12.16 Å³ per atom, 5.10 g/cm³", "Neighbours: Fe1 has 8 Si at 2.31 to 2.36 Å and 2 Fe at 2.97 Å. Fe2 has 8 Si (4 at 2.31, 2 at 2.39 and 2 at 2.41 Å) and 2 Fe at 2.97 Å. Si1 has 4 Fe at 2.31 to 2.39 Å and 5 Si at 2.44 to 2.56 Å. Si2 has 4 Fe (2 at 2.31, 1 at 2.34 and 1 at 2.41 Å) and 5 Si at 2.47 to 2.56 Å.", "Formation energy: −0.306 eV per atom, from ferromagnetic bcc Fe (space group Im-3m) and Si (space group Fd-3m).", "Magnetism: no moments survive from a start with parallel spins.", "Band gap (r²SCAN+rVV10): 0.97 eV, indirect, from the zone-boundary point k = (1, 0, 0) to a point near k = (0.19, 0, 0.33). The least direct gap is 1.04 eV, at the zone-boundary point k = (1, 0, 0). Here k is in the reciprocal axes of the conventional cell."]}, "run_times": {"this_calculation": ["r²SCAN+rVV10 single point (24 atoms, 36 k-points, spin-polarised): 19 s on 4 vCPUs (AMD EPYC).", "r²SCAN+rVV10 single point (24 atoms, 128 k-points): 16 s on 16 vCPUs (Intel Xeon).", "r²SCAN+rVV10 relaxation (24 atoms, 36 k-points, 6 steps): 10 s on 16 vCPUs (AMD EPYC).", "r²SCAN+rVV10 single point with band energies, 2 runs (24 atoms, 72 k-points): 10 s (bands at 27 k-points) and 16 s (bands at 102 k-points) on 16 vCPUs.", "Together these used 15 vCPU-minutes."]}}